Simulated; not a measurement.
{"formula": "NbC", "space_group": "Fm-3m", "property": "the optical frequencies, with the atoms that move in each", "method": {"name": "lattice dynamics at Γ, starting from the crystal as relaxed in HSE06", "program": "our DFT code", "run_in": "HSE06", "as_run": ["Our DFT code calculated the vibrations at Γ from displacements in HSE06, for the relaxed crystal. No second code here has checked a metal's vibrations in a hybrid."], "in_general": "The harmonic frequencies at the zone centre of the primitive cell are calculated in the ground state's own method and magnetic order, for a metal or an insulator. They leave out the longitudinal shift, anharmonicity and the rest of the zone, so they can't show that a crystal is stable. Against 15 or more crystals' measurements, r²SCAN's and HSE06's highest frequency was typically 2 or 3% off, more if soft. Our DFT code gives the force constants, or VASP the forces on displaced atoms, from which our own scripts take them. The scripts impose the crystal's symmetry and the acoustic sum rule, and find the modes."}, "notes": ["Our DFT code calculated the vibrations at Γ from displacements in HSE06, for the relaxed crystal. No second code here has checked a metal's vibrations in a hybrid."], "values": {"lowest_optical_vibration_at_Γ_in_cm⁻¹": 547, "highest_vibration_at_Γ_without_the_longitudinal_shift_in_cm⁻¹": 547}, "structure": {"cell": {"a": 4.453}, "sites": [["Nb", "4a", 0, 0, 0], ["C", "4b", 0.5, 0.5, 0.5]], "relaxed_in": "HSE06", "starting_structure": "a measured one from the Crystallography Open Database"}, "notes_on_the_results": {"notes": ["Optical vibrations at Γ in cm⁻¹: 547 (×3). Its kinetic energy is 89% C and 11% Nb.", "Each element's frequency in cm⁻¹, if one of its atoms moved in every primitive cell, all in step, with the other atoms held, as a root mean square over sites and directions: Nb 185 and C 515. That leaves out the forces between an atom and its own copies, the nearest 3.1 Å away, so an atom that moved alone could be far faster. The root mean square of all the frequencies at Γ, with the three acoustic ones as zero, is 387 cm⁻¹."]}, "run_times": {"this_calculation": ["Our DFT code, HSE06 finite-difference Γ-point phonons with their ground state (2 atoms, 21×21×21 k-mesh): 56 s on 32 vCPUs (AMD EPYC).", "Our DFT code, r²SCAN single point with band energies (2 atoms, 2,000 k-points, bands at 298 k-points): 7 s on 4 vCPUs (Intel Xeon).", "Together these used 30 vCPU-minutes."]}}